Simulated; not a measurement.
{"formula": "Hf5ZrN4", "space_group": "C2/m", "property": "electric field gradients and quadrupole couplings", "method": {"name": "r²SCAN", "program": "dft", "known_error": "In our tests on 74 crystals, 83 quadrupole couplings of various elements lay typically 10% from the measured ones, and within 25% four times in five, though small ones can be far off."}, "notes": ["The gradients are for atoms at rest. Vzz is the tensor's principal value of largest size. A coupling is the size of eQVzz/h, for the isotope's tabulated quadrupole moment Q (Stone, IAEA, INDC(NDS)-0833, 2021). A site's number counts its element's sites in the structure's order.", "Spin–orbit coupling is left out, which can move the gradients at and beside Hf. In our tests it moved some heavy elements' by next to nothing, and Bi's in Bi₂Se₃ by over half."], "caution": "Some of these results are doubtful; see the notes after them.", "values": {"sites": {"Hf1": {"Vzz_1e21_V_per_m2": 15.7, "asymmetry": 0.14, "isotope": "177Hf", "quadrupole_coupling_size_MHz": 1281, "highest_NQR_line_MHz": 274}, "Hf2": {"Vzz_1e21_V_per_m2": 10.2, "asymmetry": 0.35, "isotope": "177Hf", "quadrupole_coupling_size_MHz": 834, "highest_NQR_line_MHz": 176}, "Hf3": {"Vzz_1e21_V_per_m2": -3.29, "asymmetry": 0.02, "isotope": "177Hf", "quadrupole_coupling_size_MHz": 268, "highest_NQR_line_MHz": 57.5}, "Zr": {"Vzz_1e21_V_per_m2": -4.55, "asymmetry": 0.18, "isotope": "91Zr", "quadrupole_coupling_size_MHz": 19.3, "highest_NQR_line_MHz": 5.77}, "N1": {"Vzz_1e21_V_per_m2": -0.55, "asymmetry": 0.02, "Vzz_axis": "along its bonds to Hf and Zr", "isotope": "14N", "quadrupole_coupling_size_MHz": 0.271, "highest_NQR_line_MHz": 0.205}, "N2": {"Vzz_1e21_V_per_m2": 0.35, "asymmetry": 0.55, "Vzz_axis": "at 85° to its shortest bond (to Hf)", "isotope": "14N", "quadrupole_coupling_size_MHz": 0.171, "highest_NQR_line_MHz": 0.152}}}, "structure": {"cell": {"a": 13.781, "b": 3.229, "c": 6.48, "beta": 103.81}, "sites": [["Hf", "2a", 0, 0, 0], ["Hf", "4i", 0.3296, 0, 0.1755], ["Hf", "4i", 0.3351, 0, 0.6572], ["Zr", "2c", 0, 0, 0.5], ["N", "4i", 0.1681, 0, 0.5821], ["N", "4i", 0.4963, 0, 0.2441]], "relaxed_in": "r²SCAN", "starting_structure": "a calculated one from the Alexandria database"}, "ground_state": {"method": "r²SCAN", "program": "dft", "energy_above_hull_meV_per_atom": 76, "magnetic_order": "none"}, "notes_on_the_results": {"notes": ["By Löwdin's projections, N1's p orbital along the axis of Vzz holds 1.41 electrons, and the two across it 1.39 each on average; N2's p orbital along the axis of Vzz holds 1.40 electrons, and the two across it 1.41 each on average. These counts move charge from anions to cations, so they compare only between sites with like neighbours, and to about 0.03 electron. In our tests an imbalance of under 0.2 electron followed the gradient poorly.", "At Hf1, Hf2, Hf3 and Zr, a coarser mesh of k-points may change the gradient by up to a quarter, or by 0.04 × 10²¹ V/m² where it is small."]}, "run_times": {"this_property": ["r²SCAN single point with electric field gradients, 2 runs (10 atoms): 36 s (1,440 k-points) and 64 s (3,000 k-points) on 16 vCPUs (AMD EPYC).", "r²SCAN single point (10 atoms, 648 k-points): 28 s on 16 vCPUs (AMD EPYC).", "Together these used 34 vCPU-minutes."]}}